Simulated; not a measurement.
{"reaction": "WBr4 + H2 → WHBr3 + HBr", "what": "Exchange of Br in tungsten tetrabromide with H2, in the gas", "about": "Each species is calculated as one uncharged molecule in vacuum, in its lowest form found, whatever its form in a real solid, liquid or vapour. Molecules are chosen to fill series, and some have never been made.", "series": ["Exchange of Br in MBr4 with H2, in the gas", "Exchange of X in WX4 with H2, in the gas", "Exchange of Br in WBr4 with a co-reactant, in the gas"], "method": {"program": "The DFT code, in Gaussian basis sets, with all electrons and scalar relativity (X2C).", "structures": "Shapes, conformers and spins were searched with the learned potential OrbMol-v2. The lowest few of each spin were then relaxed in PBE0-D3(BJ), which also gave the harmonic vibrations. That used x2c-TZVPPall on C and H, and the energies' basis on other atoms.", "energies": "Single points on those structures, each with a search for lower electronic states, in x2c-TZVPPall (quadruple zeta from K on) with added diffuse functions, and with no counterpoise correction. Open shells are unrestricted, and so is a singlet where that lowers it. Each species has the spin that is lowest in ωB97M-V, which is the main method. ωB97M(2) is a double hybrid. Its second-order term can fail badly for a partly filled d shell, above all in the first row.", "CCSD(T)": "On restricted Hartree–Fock orbitals, in x2c-TZVPPall, plus MP2's change on going to x2c-QZVPPall with added diffuse functions. Hf to Hg instead have cc-pwCVTZ-PP and cc-pwCVQZ-PP, with core potentials. The valence is correlated, with any shells just under it, and the rest is frozen. It isn't extrapolated to a complete basis.", "thermal_terms": "An ideal gas at 1 bar, of rigid rotors with PBE0-D3(BJ)'s unscaled harmonic vibrations. The entropy of modes under about 100 cm⁻¹ is damped by Grimme's formula. Only one conformer counts, so entropies and free energies of floppy molecules are rough. All the methods share these terms, and the spin–orbit shift.", "charges_and_bond_orders": "Intrinsic charges and spin populations come from the DFT code's own form of intrinsic atomic orbitals, and bond orders are Wiberg–Mayer indices in similar orbitals.", "spin_orbit_coupling": "Its shift is that of self-consistent two-component PBE0, in a triple-zeta basis with spin–orbit core potentials on heavy atoms. A light degenerate radical has its first-order lowering instead, and a free F, Cl or Br atom has its hydride's shift plus that lowering (an atom's from the DFT code's built-in PBE atom)."}, "check_against_measurements": "This reaction counts as unchecked, as the check had too few cases like it. On 30 measured exchange enthalpies (nearly all the mean, per ligand, of replacing all of a centre's halides, methyls or hydrides with HF or water), ωB97M-V is off by a mean of 5 kJ/mol (11%), and passes the marks that were set beforehand.", "check_of_the_search": "Of 139 random reactions that were searched again, with 2.5 times the effort and other random starts, 0 of 263 species and 2 of 32 saddles came out over 4 kJ/mol lower. The largest fall in a barrier was 41 kJ/mol (13%). The reaction enthalpies moved by a mean of 0.1 kJ/mol (0.04%). That leaves out 1 whose repeat hadn't ended.", "products_less_reactants": {"enthalpy_at_298_K_kJ_per_mol": {"ωB97M-V": 99.6, "PBE0-D3(BJ)": 108.0, "r²SCAN-D4": 117.1, "ωB97M(2)": 111.9, "CCSD(T)": 106.8}, "agreement": "The 5 values agree on its sign. They span 18 kJ/mol, or 18% of ωB97M-V's.", "its_parts_kJ_per_mol": {"ωB97M-V electronic energy": 97.3, "spin–orbit shift": 1.8, "PBE0-D3(BJ) zero-point energy": 4.4, "heating to 298 K": -3.8}, "PBE0-D3(BJ)_entropy_at_298_K_J_per_mol_K": 45, "ωB97M-V_Gibbs_energy_at_1_bar_kJ_per_mol": {"298 K": 86, "500 K": 76, "700 K": 65}, "D3(BJ)_dispersion's_part_of_PBE0's_value_kJ_per_mol": 7.3}, "barrier": {"path": "One step, in the reactant's spin, in which one molecule of the co-reactant binds to the centre, and passes a hydrogen to the leaving ligand's donor atom. No other mechanism was searched, and one may be faster. Oxidative addition followed by reductive elimination, a common path on a centre with d electrons to spare, wasn't searched.", "search": "It's the lowest found in 16 tries with the learned potential OrbMol-v2, refined in ωB97M-V. It was followed downhill to both sides in ωB97M-V too.", "check_against_measurements": "This kind of step is unchecked, as the check had no such case. A check on 9 measured activation energies (of β-hydride elimination from alkyls of B, Al and Ga, and of the decay of SiH4, Si2H6 and GeH4) missed its marks, as only 5 gave a saddle in PBE0. With ωB97M-V added for such saddles, 9 of the same cases give one, and ωB97M-V is off by a mean of 10 kJ/mol (6.3%), and most on Si2H6, whose saddle lies under its products. Its changes between like molecules are 83% off, and too few are clear for a verdict.", "notes": ["PBE0-D3(BJ) gave no saddle here that could be followed down to both sides, so for this barrier the structures and vibrations of the saddle and the reactants are ωB97M-V's."], "from_the_separate_reactants_to_the_saddle_without_tunnelling": {"enthalpy_at_298_K_kJ_per_mol": {"ωB97M-V": 114.7, "PBE0-D3(BJ)": 100.1, "r²SCAN-D4": 106.5, "ωB97M(2)": 117.0, "CCSD(T)": 117.7}, "agreement": "The 5 values agree on its sign. They span 18 kJ/mol, or 15% of ωB97M-V's.", "its_parts_kJ_per_mol": {"ωB97M-V electronic energy": 115.7, "spin–orbit shift": 1.5, "ωB97M-V zero-point energy": 4.6, "heating to 298 K": -7.1}, "ωB97M-V_entropy_at_298_K_J_per_mol_K": -100, "ωB97M-V_Gibbs_energy_at_1_bar_kJ_per_mol": {"298 K": 144, "500 K": 165, "700 K": 185}, "D3(BJ)_dispersion's_part_of_PBE0's_value_kJ_per_mol": -6.0}, "saddle_in_ωB97M-V_with_PBE0's_charges_and_orders": {"imaginary_wavenumber_cm⁻¹": 556, "breaking": [{"bond": "H–H", "length_Å": 1.136, "order": 0.27}, {"bond": "W–Br", "length_Å": 2.743, "order": 0.46}], "forming": [{"bond": "Br–H", "length_Å": 1.654, "order": 0.5}, {"bond": "W–H", "length_Å": 1.744, "order": 0.56}], "moving_hydrogen's_intrinsic_charge_e": 0.14, "centre's_intrinsic_charge_e": 0.89, "atoms_Å": "W 0.000 0.000 0.000; Br 1.184 -1.973 -0.667; Br -0.886 0.175 -2.590; Br 1.077 0.497 2.085; Br -2.303 0.013 0.661; H 0.593 1.494 -0.677; H 0.032 1.122 -1.592"}}, "rates": {"method": "Transition-state theory for this one path, with no tunnelling or recrossing, for a free precursor molecule in 100 Pa of the co-reactant. It's capped where the step or its reverse would outrun the collisions of hard spheres 5 Å across. Oxidative addition followed by reductive elimination, a common path on a centre with d electrons to spare, wasn't searched. It's the forward rate alone, in the high-pressure limit, so a small molecule at a reactor's pressure can be far slower, and a surface far faster. The rates aren't checked against measurements, and an error of 10 kJ/mol changes one 8-fold at 300 °C. The methods share their entropies, whose error can be tenfold too, and isn't in the spread.", "200 °C": {"log10_of_the_rate_per_s": {"ωB97M-V": -7.9, "PBE0-D3(BJ)": -6.3, "r²SCAN-D4": -7.0, "ωB97M(2)": -8.1, "CCSD(T)": -8.2}, "spread_across_methods_in_powers_of_ten": 1.9, "in_ωB97M-V": {"set_by": "the saddle", "ΔH_kJ_per_mol": 113, "log10_of_the_prefactor_of_exp(−ΔH/RT)_per_s": 4.6}}, "300 °C": {"log10_of_the_rate_per_s": {"ωB97M-V": -5.6, "PBE0-D3(BJ)": -4.3, "r²SCAN-D4": -4.9, "ωB97M(2)": -5.8, "CCSD(T)": -5.9}, "spread_across_methods_in_powers_of_ten": 1.6, "in_ωB97M-V": {"set_by": "the saddle", "ΔH_kJ_per_mol": 112, "log10_of_the_prefactor_of_exp(−ΔH/RT)_per_s": 4.6}}, "400 °C": {"log10_of_the_rate_per_s": {"ωB97M-V": -4.0, "PBE0-D3(BJ)": -2.9, "r²SCAN-D4": -3.4, "ωB97M(2)": -4.2, "CCSD(T)": -4.2}, "spread_across_methods_in_powers_of_ten": 1.4, "in_ωB97M-V": {"set_by": "the saddle", "ΔH_kJ_per_mol": 112, "log10_of_the_prefactor_of_exp(−ΔH/RT)_per_s": 4.7}}}, "species": [{"species": "WBr4", "name": "tungsten tetrabromide", "formula": "Br4W", "spin": "triplet", "⟨S²⟩_in_ωB97M-V": 2.011, "spins_tried": ["singlet", "triplet"], "electronic_energies_of_other_low_spins_over_this_one_kJ_per_mol": {"broken-symmetry singlet (a mixture of spins, with ⟨S²⟩ = 1.00 in ωB97M-V)": {"ωB97M-V": 29.6, "PBE0-D3(BJ)": 31.2, "r²SCAN-D4": 35.3, "ωB97M(2)": 28.0}}, "starts_relaxed": {"by the learned potential": 22, "by DFT, until clearly higher": 10}, "in_PBE0-D3(BJ)": {"bonds_to_the_centre": [{"ligand": "Br", "count": 4, "distances_Å": {"W–Br": 2.379}, "bond_order": 1.06, "relaxed_force_constant_N_per_m": 251, "ligand's_intrinsic_charge_e": -0.24}], "angles_degrees": {"Br–W–Br": [109, 110]}, "centre's_charge_e": {"intrinsic": 0.96, "Bader": 1.73}, "centre's_intrinsic_spin_population": 1.71, "dipole_moment_D": 0.0, "highest_filled_level_eV": -6.43, "orbital_gap_eV": 3.37, "zero_point_energy_kJ_per_mol": 8.4, "entropy_at_298_K_J_per_mol_K": 412, "strongest_harmonic_infrared_bands_[cm⁻¹,km/mol]": [[286, 124]], "atoms_Å": "W 0.000 0.000 0.000; Br 0.565 -2.307 0.128; Br 0.097 0.716 -2.266; Br 1.535 1.269 1.300; Br -2.201 0.324 0.841"}}, {"species": "H2", "name": "hydrogen", "formula": "H2", "smiles": "[H][H]", "spin": "singlet"}, {"species": "WHBr3", "name": "tribromohydridotungsten", "formula": "HBr3W", "spin": "triplet", "⟨S²⟩_in_ωB97M-V": 2.012, "spins_tried": ["singlet", "triplet"], "electronic_energies_of_other_low_spins_over_this_one_kJ_per_mol": {"broken-symmetry singlet (a mixture of spins, with ⟨S²⟩ = 1.00 in ωB97M-V)": {"ωB97M-V": 33.9, "PBE0-D3(BJ)": 34.1, "r²SCAN-D4": 33.4, "ωB97M(2)": 31.7}}, "starts_relaxed": {"by the learned potential": 34, "by DFT, until clearly higher": 10}, "in_PBE0-D3(BJ)": {"bonds_to_the_centre": [{"ligand": "H", "count": 1, "distances_Å": {"W–H": 1.664}, "bond_order": 0.91, "relaxed_force_constant_N_per_m": 254, "ligand's_intrinsic_charge_e": -0.13}, {"ligand": "Br", "count": 3, "distances_Å": {"W–Br": 2.373}, "bond_order": 1.06, "relaxed_force_constant_N_per_m": 252, "ligand's_intrinsic_charge_e": -0.25}], "angles_degrees": {"Br–W–Br": [117, 118], "Br–W–H": [99]}, "centre's_charge_e": {"intrinsic": 0.87, "Bader": 1.64}, "centre's_intrinsic_spin_population": 1.9, "dipole_moment_D": 0.55, "highest_filled_level_eV": -6.5, "orbital_gap_eV": 3.45, "zero_point_energy_kJ_per_mol": 23.2, "entropy_at_298_K_J_per_mol_K": 389, "strongest_harmonic_infrared_bands_[cm⁻¹,km/mol]": [[250, 1], [292, 60], [386, 80], [2092, 34]], "atoms_Å": "W 0.000 0.000 0.000; H -0.286 1.129 -1.188; Br 1.528 1.234 1.332; Br 0.881 -1.747 -1.344; Br -2.213 -0.257 0.818"}}, {"species": "HBr", "name": "hydrogen bromide", "formula": "HBr", "smiles": "Br", "spin": "singlet"}], "run_times": ["search over shapes, conformers and spins, with the learned potential OrbMol-v2, 4 runs (2 to 5 atoms): 10 to 19 s each on 4 vCPUs (AMD EPYC).", "PBE0-D3(BJ) relaxations and vibrations, in the DFT code (5 atoms): 3,952 s on 8 vCPUs (AMD EPYC).", "single points in four functionals, with PBE0's charges and bond orders, in the DFT code, 4 runs (5 to 7 atoms): 151 to 295 s each on 8 vCPUs (AMD EPYC).", "PBE0-D3(BJ) relaxations and vibrations, in the DFT code, 3 runs (2 to 5 atoms): 3 to 5,395 s each on 4 vCPUs (AMD EPYC).", "single points in four functionals, with PBE0's charges and bond orders, in the DFT code, 5 runs (2 to 5 atoms): 7 to 384 s each on 4 vCPUs (AMD EPYC).", "PBE0 single points without and with spin–orbit coupling, in the DFT code, 7 runs (2 to 7 atoms): 3 to 188 s each on 4 vCPUs (AMD EPYC).", "CCSD(T) in a triple-zeta basis, and MP2 in a quadruple-zeta one, in the DFT code, in which at least one calculation stopped for want of memory, 2 runs (5 atoms): 298 to 314 s each on 16 vCPUs (AMD EPYC).", "CCSD(T) in a triple-zeta basis, and MP2 in a quadruple-zeta one, in the DFT code, 2 runs (5 atoms): 560 to 715 s each on 32 vCPUs (AMD EPYC).", "CCSD(T) in a triple-zeta basis, and MP2 in a quadruple-zeta one, in the DFT code, 3 runs (2 atoms): 3 s each on 4 vCPUs (AMD EPYC).", "CCSD(T) in a triple-zeta basis, and MP2 in a quadruple-zeta one, in the DFT code (5 atoms): 632 s on 16 vCPUs (AMD EPYC).", "search for the saddle point, with the learned potential OrbMol-v2 (7 atoms): 64 s on 4 vCPUs (AMD EPYC).", "PBE0-D3(BJ) saddle search and vibrations, in the DFT code (7 atoms): 464 s on 8 vCPUs (AMD EPYC).", "ωB97M-V saddle search, relaxations and vibrations, in the DFT code (7 atoms): 2,091 s on 16 vCPUs (AMD EPYC).", "CCSD(T) in a triple-zeta basis, and MP2 in a quadruple-zeta one, in the DFT code (7 atoms): 55 s on one H200."]}